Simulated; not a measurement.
{"formula": "TiF3", "space_group": "Cmmm", "property": "relaxed structure and formation energy", "method": {"name": "r²SCAN+U (U = 1.4 eV on Ti)", "program": "dft", "known_error": "On oxides and halides with a U in our tests, it missed measured formation enthalpies by 0.03 eV per atom and volumes by 1% on average. Its competing phases and elements may have used any of our builds. Put on one zero, their energies agreed within 0.13 meV per atom in nine of ten, but about one magnetic run in fifty ended in another state."}, "notes": ["A learned potential took the relaxation's first steps, and DFT finished it. No distortion of lower symmetry was looked for, except any that an order of spins or orbitals brings, so the crystal may be unstable against one.", "The hull is built from a list of measured and predicted phases of these elements, in the same method. Most of those were relaxed by a learned potential and then loosely by DFT, which in a few left the potential's cell as it was.", "The energies of the metals with a U, and of O₂, F₂ and Cl₂, each have a shift that is fitted to measured formation enthalpies.", "In our tests on fluorides of Cr and Co, the method favoured the metal's higher valence by about 0.2 eV per metal atom, which bears on the energy above the hull.", "A label such as F1 counts that element's sites, in the structure's order.", "The formation energy is relative to Ti's fitted energy and F₂'s fitted energy.", "Its gap is called direct or indirect in the zone of the magnetic cell, which is twice as large as the crystal's primitive cell and folds its bands.", "In our tests on five chlorides and bromides, the gap in r²SCAN with a U was up to 1.5 eV too narrow. We have tested no fluoride, whose gap may be several eV too narrow.", "r²SCAN+U can choose the wrong magnetic order, or give one to a crystal that really has none.", "A U can give moments to a compound with one d electron that really has none, as it does the metal SrVO₃, and VO₂, whose ions really pair.", "With a U, an order of the d orbitals can distort a crystal far more than it really does."], "caution": "Some of these results are doubtful; see the notes after them.", "structure": {"cell": {"a": 5.422, "b": 5.707, "c": 3.971}, "sites": [["Ti", "2a", 0, 0, 0], ["F", "2d", 0, 0, 0.5], ["F", "4e", 0.25, 0.25, 0]], "relaxed_in": "r²SCAN+U (U = 1.4 eV on Ti)", "before_relaxation": {"source": "a calculated one from the Materials Project", "space_group": "Pm-3m", "cell": {"a": 3.92}, "sites": [["Ti", "1a", 0, 0, 0], ["F", "3d", 0.5, 0, 0]]}}, "values": {"formation_energy_eV_per_atom": -3.664, "energy_above_hull_meV_per_atom": 19, "band_gap_eV": 1.41, "gap_is_direct": false, "least_direct_gap_eV": 1.47, "density_g_per_cm3": 2.83, "volume_Å3_per_atom": 15.36, "magnetic_order": "antiferromagnetic", "kind_of_order_is_decided_in_this_method": true, "net_moment_μB_per_formula_unit": 0.0, "dimensions_of_bonding": 3, "is_polar": false, "nearest_neighbours_Å": {"Ti–F": 1.97}, "neighbours": {"Ti": "6 F (4 at 1.97 and 2 at 1.99 Å) [TiF₆ octahedron]", "F1": "2 Ti at 1.99 Å (180° apart)", "F2": "2 Ti at 1.97 Å (180° apart)"}, "shortest_distances_of_other_pairs_Å": {"Ti–Ti": 3.94}, "lowest_mixture_of_other_formulas": [{"formula": "TiF4", "space_group": "Pnma", "share_of_atoms": 0.625, "formation_energy_eV_per_atom": -3.579, "structure_is_from": "the Materials Project"}, {"formula": "TiF2", "space_group": "Fm-3m", "share_of_atoms": 0.375, "formation_energy_eV_per_atom": -3.371, "structure_is_from": "the Materials Project"}], "energy_above_that_mixture_meV_per_atom": -163}, "measured": ["Measured on TiF3 (hexagonal, R-3c): density 2.98 g/cm³ (298 K).", "Measured on TiF3 (R-3c): density 3 g/cm³ (powder).", "Measured on TiF3 (R-3c): density 2.98 g/cm³.", "Measured on TiF3 (R-3c): formation enthalpy -3.72 eV/atom (298 K).", "Measured on TiF3 (R-3c): formation enthalpy -1435 kJ/mol (298 K).", "Measured on TiF3 (R-3c): formation enthalpy -1436.2 kJ/mol (298 K).", "Measured on TiF3 (R-3c): volume 14.53 Å³/atom (diffraction)."], "notes_on_the_results": {"notes": ["The crystal's relaxation began in space group Pm-3m with 4 atoms in the primitive cell, and didn't keep that symmetry.", "Through its 6 F, Ti shares corners with 6 Ti (Ti–F–Ti 180°).", "The crystal lies 19 meV per atom above another structure of this formula, one from the Materials Project in space group C2/c. That structure has a formation energy of −3.682 eV per atom and 14.1 Å³ per atom, and is listed with 8 atoms in its primitive cell. On its own mesh of k-points, that structure's gap is 1.4 eV in r²SCAN+U (a full calculation may find another magnetic order, and a gap that differs by about 1 eV).", "Occupations of the d shells' natural orbitals, out of 1 for each spin, with U = 1.4 eV on Ti: Ti, majority 0.98, 0.18, 0.17, 0.09 × 2 and minority 0.16 × 2, 0.09, 0.08 × 2.", "The electrons with a U may settle in several states, and this is the lowest that a search found in this cell. The orbitals with a U have less symmetry than the starting structure, and the atoms were free to follow."]}, "run_times": {"relaxation_and_ground_state": ["The learned potential PET-MAD, first guess at the structure, which DFT may not use (4 atoms): 12 s on 4 vCPUs (Intel Xeon).", "r²SCAN+U single point (4 atoms, 128 k-points, spin-polarised): 3 s on 4 vCPUs (AMD EPYC).", "r²SCAN+U search for the lowest filling of the orbitals, 3 runs (spin-polarised, light settings): from 4 s (8 atoms, 3×3×3 k-mesh) to 26 s (4 atoms, 36 k-points) on 4 vCPUs (AMD EPYC), summing to 54 s.", "r²SCAN+U single point, 21 runs: from 5 s (4 atoms, 128 k-points, spin-polarised) to 11 s (16 atoms, 90 k-points, spin-polarised, light settings) on 4 vCPUs (AMD EPYC), summing to 2.5 min.", "r²SCAN+U relaxation, 2 runs (4 atoms, spin-polarised): 11 s (288 k-points, 6 steps) and 16 s (500 k-points, 5 steps) on 4 vCPUs (AMD EPYC).", "r²SCAN+U relaxation (8 atoms, 300 k-points, spin-polarised, 5 steps): 6 s on 16 vCPUs (AMD EPYC).", "r²SCAN+U single point with band energies (8 atoms, 300 k-points, bands at 95 k-points, spin-polarised): 8 s on 16 vCPUs (AMD EPYC).", "r²SCAN+U single point with band energies (8 atoms, 300 k-points, bands at 8 k-points, spin-polarised): 9 s on 4 vCPUs (AMD EPYC).", "Together these used 21 vCPU-minutes."]}}